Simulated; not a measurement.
{"formula": "C16H18CuN4O12", "space_group": "P-1", "property": "effective masses", "method": {"name": "r²SCAN+rVV10 without spin–orbit coupling or phonons, as the bare bands' conductivity masses, averaged over each edge's carriers at 300 K", "program": "The DFT code and BoltzTraP2 26.3.1"}, "notes": ["A carrier's mass is the harmonic mean over directions.", "The distance to the next band is the least at one k-point, among the states within 0.1 eV of the edge.", "A density-of-states mass is that of one band with both spins which would hold as many carriers.", "The moments are held in their order, which a real crystal may have lost at 300 K. Another order, even of nearly the same energy, can halve or double a heavy mass.", "Values are capped at 50 mₑ. A heavier mass is only rough, and the interpolation's noise can make it far too light.", "Coordinates of k are in the reciprocal axes of the conventional cell.", "The remaining notes are on the crystal's structure and ground state.", "r²SCAN binds monovalent Cu in oxides too weakly against divalent Cu and the metal, by about 0.1 eV for each Cu atom in our test against measurement. So it makes Cu₂O unstable against CuO and Cu, though the real one is stable.", "Without a U, the gap in r²SCAN+rVV10 of a compound with moments on an open d shell can be several times too narrow.", "r²SCAN+rVV10 can choose the wrong magnetic order, or give one to a crystal that really has none."], "caution": "Some of these results are doubtful; see the notes after them.", "values": {"electron_mass_mₑ": 4.0, "electron_masses_by_direction_mₑ": {"at 12° from [110]": 2.4, "at 11° from [1−10]": 3.5, "at 2° from the normal to the ab plane": 23}, "electron_density_of_states_mass_mₑ": 3.6, "effective_density_of_conduction_states_at_300_K_per_cm3": 1.7e+20, "conduction_bottom_at": "zone-boundary point k = (0.5, 0, 0)", "distance_to_the_next_conduction_band_of_its_spin_eV": 0.26, "distance_to_the_conduction_bottom_of_the_other_spin_eV": 0.0, "hole_mass_mₑ": "over 50", "hole_masses_by_direction_mₑ": {"along a": 42, "at 9° from the normal to the ab plane": "over 50", "at 12° from b": "over 50"}, "hole_density_of_states_mass_mₑ": 13, "effective_density_of_valence_states_at_300_K_per_cm3": 1.2e+21, "valence_top_at": "zone-boundary point k = (0, 0, 0.5)", "distance_to_the_next_valence_band_of_its_spin_eV": 1.0, "distance_to_the_valence_top_of_the_other_spin_eV": 0.36}, "structure": {"cell": {"a": 6.648, "b": 6.611, "c": 10.76, "alpha": 77.11, "beta": 75.33, "gamma": 82.01}, "sites": [["N", "2i", 0.3276, 0.3559, 0.1215], ["N", "2i", 0.4271, 0.7881, 0.4619], ["H", "2i", 0.0776, 0.4108, 0.8529], ["H", "2i", 0.0892, 0.3482, 0.499], ["H", "2i", 0.1528, 0.8213, 0.6009], ["H", "2i", 0.2407, 0.3872, 0.052], ["H", "2i", 0.2925, 0.2902, 0.8776], ["H", "2i", 0.2928, 0.2362, 0.6737], ["H", "2i", 0.3278, 0.7056, 0.7865], ["H", "2i", 0.3409, 0.8393, 0.3893], ["H", "2i", 0.471, 0.2789, 0.0972], ["Cu", "1a", 0, 0, 0], ["C", "2i", 0.1085, 0.9532, 0.2307], ["C", "2i", 0.2401, 0.3967, 0.2395], ["C", "2i", 0.2567, 0.3174, 0.473], ["C", "2i", 0.2996, 0.8594, 0.1391], ["C", "2i", 0.3187, 0.7757, 0.5862], ["C", "2i", 0.3643, 0.3325, 0.3424], ["C", "2i", 0.3653, 0.2562, 0.5703], ["C", "2i", 0.4203, 0.7138, 0.6874], ["O", "2i", 0.0469, 0.9731, 0.8189], ["O", "2i", 0.0612, 0.4838, 0.2688], ["O", "2i", 0.117, 0.9526, 0.3448], ["O", "2i", 0.1488, 0.3327, 0.9208], ["O", "2i", 0.2795, 0.8639, 0.0241], ["O", "2i", 0.4536, 0.7866, 0.1851]], "relaxed_in": "r²SCAN+rVV10", "starting_structure": "a measured one from the Crystallography Open Database"}, "ground_state": {"method": "r²SCAN+rVV10", "program": "dft", "energy_above_hull_meV_per_atom": 159, "magnetic_order": "ferromagnetic", "kind_of_order_is_decided_in_this_method": false}, "notes_on_the_results": {"notes": ["Holes, whose edge lies at the zone-boundary point k = (0, 0, 0.5): 41.5 mₑ along a, 450 at 9° from the normal to the ab plane and 1700 at 12° from b, with a harmonic mean of 110. Their density-of-states mass, that of one band with both spins which would hold as many carriers as all their valleys do, is 13.3 mₑ. At the edge's own wavevector, the next band of its spin lies 1.02 eV lower. Among the states within 0.1 eV of the edge, that vertical distance falls to about 1.00 eV. The other spin's edge lies about 0.36 eV lower.", "HSE06 puts the valence top at zone-boundary point k = (0.5, 0, 0), so the holes' masses may differ from these.", "The gap of these bands, 1.34 eV, is well under HSE06's, 3.32, but HSE06 can overstate the gaps of such compounds, so either may be the nearer.", "The remaining notes are on the crystal's structure and ground state.", "Its volume ends 7% smaller than in the measured structure from which it began. The calculation leaves out thermal and zero-point expansion.", "The magnetic order is undecided, since the lowest states are too close to rank with confidence."], "on_the_method": {"known_error": "We have no test on magnets or on crystals of molecules or on bands as narrow as its electrons' and holes', whose masses depend strongly on the functional, and whose real carriers often hop as small polarons."}}, "run_times": {"this_property": ["r²SCAN+rVV10 single point with band energies, 4 runs (51 atoms, 108 k-points, spin-polarised): from 30 s (bands at 74 k-points) to 2.1 min (bands at 275 k-points) on 16 vCPUs, summing to 4.5 min.", "BoltzTraP2, band interpolation and Boltzmann transport (51 atoms, 7 bands, 309 irreducible k-points): 3 s on 4 vCPUs (AMD EPYC).", "Together these used 72 vCPU-minutes."]}}